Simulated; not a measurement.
{"formula": "Pd(AsF6)2", "space_group": "P-1", "property": "orbital make-up of the electronic states", "method": {"name": "r²SCAN+rVV10, with Löwdin's projections of the states", "program": "our DFT code", "known_error": "In our tests on 61 crystals, our DFT code and VASP agreed within 0.05 eV on a centre and 1 point on a share nine times in ten, but another choice of orbitals often changes a share by 10 to 60% of itself, and typically moves a centre by 0.1 eV, or by 0.3 for an early metal's d and 0.7 for a metal's p."}, "notes": ["Our DFT code projects the states on free atoms' orbitals, made orthogonal by Löwdin's method, and our own script averages over energy, so counts and shares are approximate.", "A shell's centre is the mean energy of the middle 80% of its filled states, over all its element's atoms, and its marks are the means around their 10% and 90% points. Its count includes its share of the bonds, so a formally empty shell has one too.", "What a shell has below the lowest energy that is counted, as in the 2s bands of N, O and F, is left out, so its count can be short.", "Energies are from the valence-band top, and states are counted down to −12 eV, or −17 for As 4s. A shell may have gaps between its marks, so its centre is a mean and needn't be a level. Weight in a distant band can pull a mark far out, and the centre too.", "The shares of the highest filled and the lowest empty state are means over any states that are degenerate with them. Those within 0.3 eV can differ, since a flatter band nearby can outweigh that state.", "The rest of the states lies in shells that aren't named, such as most elements' outer s, or in no orbital, as between the atoms. Most metals' empty p shells aren't projected on, so their neighbours' counts and shares take in part of that weight.", "The remaining notes are on the crystal's structure and ground state.", "Without a U, the gap in r²SCAN+rVV10 of a compound with moments on an open d shell can be several times too narrow.", "r²SCAN+rVV10 can choose the wrong magnetic order, or give one to a crystal that really has none."], "values": {"filled_shells": {"Pd 4d": {"electrons_per_atom": 8.2, "centre_eV": -1.17, "lower_mark_eV": -4.5, "upper_mark_eV": -0.1}, "As 4s": {"electrons_per_atom": 0.6, "centre_eV": -9.7, "lower_mark_eV": -9.8, "upper_mark_eV": -9.1}, "As 4p": {"electrons_per_atom": 0.9, "centre_eV": -5.87, "lower_mark_eV": -6.3, "upper_mark_eV": -3.9}, "F 2p": {"electrons_per_atom": 5.5, "centre_eV": -3.07, "lower_mark_eV": -6.1, "upper_mark_eV": -1.4}}, "shares_within_0.3_eV_of_the_valence_band_top_percent": {"Pd 4d": 66, "F 2p": 31, "the rest": 2}, "shares_within_0.3_eV_of_the_conduction_band_bottom_percent": {"Pd 4d": 77, "F 2p": 18, "As 4s": 1, "the rest": 4}, "shares_of_the_highest_filled_state_percent": {"Pd 4d": 59, "F 2p": 38, "the rest": 2}, "shares_of_the_lowest_empty_state_percent": {"Pd 4d": 76, "F 2p": 18, "As 4s": 2, "the rest": 5}}, "structure": {"cell": {"a": 4.863, "b": 5.332, "c": 8.385, "alpha": 105.23, "beta": 90.36, "gamma": 117.65}, "sites": [["Pd", "1a", 0, 0, 0], ["As", "2i", 0.2461, 0.487, 0.7352], ["F", "2i", -0.0205, 0.2812, 0.8583], ["F", "2i", 0.0201, 0.732, 0.4386], ["F", "2i", 0.0624, 0.716, 0.7803], ["F", "2i", 0.4203, 0.2711, 0.721], ["F", "2i", 0.4872, 0.2767, 0.357], ["F", "2i", 0.5082, 0.2775, 0.0643]], "relaxed_in": "r²SCAN+rVV10", "starting_structure": "a calculated one from the Materials Cloud three-dimensional crystals database, as copied in the data set Massive Atomic Diversity"}, "ground_state": {"method": "r²SCAN+rVV10", "program": "our DFT code", "energy_above_hull_meV_per_atom": 0, "magnetic_order": "antiferromagnetic"}, "run_times": {"this_property": ["Our DFT code, r²SCAN+rVV10 single point with density of states (30 atoms, 60 k-points, 504-point k-mesh for the density of states, spin-polarised): 4.2 min on 16 vCPUs (AMD EPYC)."]}}